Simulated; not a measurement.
{"formula": "ZrTiFe2", "space_group": "P4/mmm", "property": "electric field gradients and quadrupole couplings", "method": {"name": "r²SCAN", "program": "dft", "known_error": "In our tests on 74 crystals, none a known magnet or with a U, 83 quadrupole couplings lay typically 10% from the measured ones, but small ones can be far off, and in four salts with nearly degenerate d orbitals Fe's Mössbauer splittings were mostly 1.6 to 3 times too large."}, "notes": ["The gradients are for atoms at rest. Vzz is the tensor's principal value of largest size. A coupling is the size of eQVzz/h, for the isotope's tabulated quadrupole moment Q (Stone, IAEA, INDC(NDS)-0833, 2021).", "The gradients are those of the magnetic state, whose order, uneven filling of the orbitals or slight distortion can give a site a gradient or an asymmetry that the structure's symmetry forbids. Where it makes a site's atoms differ, the largest is given. An NQR line leaves out the hyperfine field of that order, which would split it.", "The remaining notes are on the crystal's structure and ground state.", "r²SCAN puts the magnetic metals Cr, Fe and Co too low in energy beside many of their compounds, so one that has been made can seem unstable, most of all where that element is among its competing phases.", "r²SCAN can give a metal moments that are too large, or that the real one lacks, and can choose the wrong order."], "caution": "Some of these results are doubtful; see the notes after them.", "structure": {"cell": {"a": 4.407, "c": 3.127}, "sites": [["Zr", "1a", 0, 0, 0], ["Ti", "1c", 0.5, 0.5, 0], ["Fe", "2e", 0, 0.5, 0.5]], "relaxed_in": "r²SCAN", "starting_structure": "a calculated one from the Alexandria database"}, "values": {"sites": {"Zr": {"Vzz_1e21_V_per_m2": 1.85, "asymmetry": 0.0, "isotope": "91Zr", "quadrupole_coupling_size_MHz": 7.85, "highest_NQR_line_MHz": 2.36}, "Ti": {"Vzz_1e21_V_per_m2": -0.02}, "Fe": {"Vzz_1e21_V_per_m2": 0.59, "asymmetry": 0.8}}}, "ground_state": {"method": "r²SCAN", "program": "dft", "energy_above_hull_meV_per_atom": 118, "magnetic_order": "ferrimagnetic"}, "notes_on_the_results": {"notes": ["At Ti, a coarser mesh of k-points changes the gradient by 42%.", "At Zr and Fe, a coarser mesh of k-points may change the gradient by up to a quarter, or by 0.04 × 10²¹ V/m² where it is small.", "At Ti the asymmetry comes out as 0.00, with Vzz along c, and 49Ti's coupling and highest NQR line as 0.137 and 0.029 MHz. Only Vzz is given as a value, and it shows only that the gradient is near zero, since in a metal so small a one may be mostly the k-mesh's noise.", "Where the asymmetry is near 1, Vzz's sign and axis say little."]}, "run_times": {"this_property": ["r²SCAN single point with electric field gradients, 2 runs (4 atoms, spin-polarised): 37 s (6,084 k-points) and 1.8 min (16,200 k-points) on 16 vCPUs (Intel Xeon)."]}}